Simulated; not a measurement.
{"formula": "ScNi2In", "space_group": "Fm-3m", "property": "surface energy and work function", "of": {"face": "(1 1 1)", "terminations": ["Ni, with In at 0.90 Å beneath it as cut", "Sc, with Ni at 0.90 Å beneath it as cut"]}, "method": {"name": "r²SCAN on a slab", "program": "dft", "known_error": "In our r²SCAN tests, work functions were 0.2 eV too low on average and up to 0.7 (37 faces of 16 crystals), and five elements' mean surface energies within 21% of measurement; compounds' are untested."}, "notes": ["The slab has no spin, so any moment that Ni would take up at the face is left out.", "The surface stress is rough: in our test on one face of a metal, it went from 0.8 to 1.9 N/m with the mesh and the thickness.", "The cut breaks 23.9 Sc–Ni (2.69 Å), 17.9 Ni–Ni (3.11 Å), 17.9 Sc–In (3.11 Å) and 11.9 Ni–In (2.69 Å) bonds per nm², for the two new faces together.", "The slab's two sides differ, so its energy and stress are their means, and any pair of numbers is in the order of the terminations.", "The slab is bare and stoichiometric. A learned potential (PET-OMat) chose its cut and starting positions, from which r²SCAN relaxed it, with its middle held. A reconstruction may have been missed, and no other thickness was tried."], "structure": {"cell": {"a": 6.221}, "sites": [["Sc", "4a", 0, 0, 0], ["Ni", "8c", 0.25, 0.25, 0.25], ["In", "4b", 0.5, 0.5, 0.5]], "relaxed_in": "r²SCAN", "starting_structure": "a calculated one from the Materials Project", "slab": {"atoms": 16, "thickness_A": 14.4, "surface_cell": {"a": 4.4, "b": 4.4, "gamma": 120.0}}}, "values": {"mean_surface_energy_J_per_m2": 1.68, "work_function_eV": [4.27, 2.75], "mean_tensile_surface_stress_averaged_over_directions_N_per_m": 1.5, "outer_atoms_move_out_from_slab_middle_A": [{"Ni": -0.42}, {"Sc": -0.09}]}, "ground_state": {"method": "r²SCAN", "program": "dft", "energy_above_hull_meV_per_atom": 7, "magnetic_order": "none"}, "notes_on_the_results": {"notes": ["Another cut of this face gives 1.74 J/m², as the mean of its two sides."]}, "run_times": {"this_property": ["The learned potential PET-OMat, first guess at the structure, which DFT may not use (4 atoms): 8 s on 4 vCPUs (AMD EPYC).", "The learned potential PET-OMat, screening and relaxations of candidate slabs, 3 runs (at most 112 atoms): from 22 s (1 face) to 76 s (8 faces) on 16 vCPUs, summing to 2.1 min.", "r²SCAN relaxation in a fixed cell, 5 runs (cell with vacuum): from 20 s (16 atoms, 81 k-points, 4 steps) to 69 s (32 atoms, 45 k-points, 5 steps) on 16 vCPUs (AMD EPYC), summing to 3.4 min.", "r²SCAN single point, 6 runs: from 31 s (4 atoms, 3,549 k-points) to 83 s (28 atoms, 117 k-points, cell with vacuum) on 4 vCPUs, summing to 4.9 min.", "r²SCAN single point, 4 runs: from 28 s (20 atoms, 169 k-points, cell with vacuum) to 95 s (32 atoms, 104 k-points, cell with vacuum) on 16 vCPUs (AMD EPYC), summing to 3.8 min.", "Together these used 2.8 vCPU-hours.", "These runs were for 5 cuts of its faces together."]}}